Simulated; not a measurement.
{"formula": "YbRh2Si2", "space_group": "I4/mmm", "property": "surface energy and work function", "of": {"face": "(1 0 1)", "terminations": ["Rh, with Si at 0.47 Å beneath it as cut", "Yb, with Rh at 0.94 Å beneath it as cut"]}, "method": {"name": "r²SCAN on a slab", "program": "dft", "known_error": "In our r²SCAN tests on four faces of Fe and Ni, work functions were 0.25 to 1.0 eV too low, and Fe's mean surface energy matched measurement; other magnets' are untested."}, "notes": ["The slab was started in the crystal's magnetic order, and no other was tried at the face.", "Its f electrons can settle in other orbitals than the crystal's, which isn't checked directly. In our tests that moved a metal's surface energy by about 0.1 J/m², and made an oxide's far too high.", "The surface stress is rough: in our test on one face of a metal, it went from 0.8 to 1.9 N/m with the mesh and the thickness.", "The cut breaks 18.4 Yb–Rh (3.20 Å), 18.4 Yb–Si (3.11 Å), 9.2 Rh–Rh (2.86 Å) and 9.2 Rh–Si (2.38 Å) bonds per nm², for the two new faces together.", "The slab's two sides differ, so its energy and stress are their means, and any pair of numbers is in the order of the terminations.", "The slab is bare and stoichiometric. A learned potential (PET-OMat) chose its cut and starting positions, from which r²SCAN relaxed it, with its middle held. A reconstruction may have been missed, and no other thickness was tried.", "The values leave out spin–orbit coupling.", "The remaining notes are on the crystal's structure and ground state.", "r²SCAN binds trivalent Yb too weakly, by about 0.6 eV for each Yb atom beyond its usual error, and divalent YbCl₂ by 0.4, in our tests against measurement. It also puts Yb's filled 4f levels too high, which narrows the gap of a compound of divalent Yb or closes it."], "caution": "The crystal's structure or ground state is in some doubt; see the notes after the results.", "structure": {"cell": {"a": 4.042, "c": 9.938}, "sites": [["Yb", "2a", 0, 0, 0], ["Rh", "4d", 0, 0.5, 0.25], ["Si", "4e", 0, 0, 0.376]], "relaxed_in": "r²SCAN", "starting_structure": "a calculated one from the Materials Project", "slab": {"atoms": 15, "thickness_A": 11.2, "surface_cell": {"a": 4.04, "b": 5.73, "gamma": 110.6}}}, "values": {"mean_surface_energy_J_per_m2": 2.0, "work_function_eV": [4.82, 2.64], "mean_tensile_surface_stress_averaged_over_directions_N_per_m": 0.8, "outer_atoms_move_out_from_slab_middle_A": [{"Rh": -0.16}, {"Yb": -0.18}]}, "ground_state": {"method": "r²SCAN", "program": "dft", "energy_above_hull_meV_per_atom": 0, "magnetic_order": "ferromagnetic", "kind_of_order_is_decided_in_this_method": false}, "notes_on_the_results": {"notes": ["Another cut of this face gives 1.96 J/m².", "The remaining notes are on the crystal's structure and ground state.", "The magnetic order is undecided, since the lowest states are too close to rank with confidence. DFT often gives a metal weak moments that the real one lacks, so this one's may not be real.", "Spin–orbit coupling takes the ground state's density of states at the Fermi level from 0.69 to 1.10 per eV per atom. So large a change may come from a sharp peak, and is then unreliable.", "Spin–orbit coupling takes the ground state's largest spin moment from 0.27 to 0.13 μB."]}, "run_times": {"this_property": ["The learned potential PET-OMat, first guess at the structure, which DFT may not use (5 atoms): 9 s on 4 vCPUs (Intel Xeon).", "The learned potential PET-OMat, screening and relaxations of candidate slabs, 3 runs (at most 96 atoms): from 29 s (1 face) to 96 s (13 faces) on 16 vCPUs, summing to 2.8 min.", "r²SCAN relaxation in a fixed cell, 5 runs (spin-polarised, cell with vacuum): from 31 s (15 atoms, 81 k-points, 5 steps) to 2.9 min (30 atoms, 35 k-points, 5 steps) on 16 vCPUs (AMD EPYC), summing to 6.7 min.", "r²SCAN single point, 9 runs (spin-polarised): from 14 s (5 atoms, 14×14×14 k-mesh) to 3.0 min (30 atoms, 70 k-points, cell with vacuum) on 16 vCPUs (AMD EPYC), summing to 12 min.", "r²SCAN single point (5 atoms, 2,548 k-points, spin-polarised): 2.4 min on 4 vCPUs (AMD EPYC).", "Together these used 5.8 vCPU-hours.", "These runs were for 5 cuts of its faces together."]}}